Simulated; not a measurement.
{"series": "Ions by the loss of OiPr from InMeₙ(OiPr), in the gas", "what_changes": "the number of Me ligands, n", "about": "These values are gathered from the members' own records, and the series may have further members that aren't given here. A pair of members is compared in the methods that have both. The methods disagree on it if two put it in opposite orders, each by more than any stated margin, and it's otherwise too close to tell if one is within that margin. Signs are counted likewise. A percentage is null where the mean size is within the margin. Agreement between methods doesn't show that they're right.", "quantities": [{"quantity": "the threshold at 0 K of dissociative attachment, with the electron on what is lost, in eV", "methods_and_checks": ["A threshold is the least energy that an electron has to bring for the parts at rest, with no barrier or resonance calculated, and a negative one means that the step gives out energy. Single points in PySCF, in a triple-zeta basis with diffuse functions (quadruple zeta for CCSD(T)), on ωB97X-D3(BJ) structures, with a shared spin–orbit shift and, unless the value is vertical, zero-point energy. A member may never have been made. Each ion has the lowest form that any start reached. Other isomers weren't searched for, and may lie lower. Thresholds of attachment aren't checked against measurements."], "members": [{"member": "e⁻ + In(OiPr) → In + OiPr⁻", "ωB97M-V": 1.72, "PBE0-D3(BJ)": 1.7, "r²SCAN-D4": 1.7, "B2GP-PLYP-D3(BJ)": 1.82, "CCSD(T)": 1.75}, {"member": "e⁻ + InMe(OiPr) → InMe + OiPr⁻", "ωB97M-V": 0.17, "PBE0-D3(BJ)": 0.24, "r²SCAN-D4": 0.33, "B2GP-PLYP-D3(BJ)": 0.18, "CCSD(T)": 0.14}, {"member": "e⁻ + InMe2(OiPr) → InMe2 + OiPr⁻", "ωB97M-V": 1.73, "PBE0-D3(BJ)": 1.64, "r²SCAN-D4": 1.58, "B2GP-PLYP-D3(BJ)": 1.74, "CCSD(T)": 1.78}], "agreement": {"margin": 0.05, "all methods": {"on_each_member's_sign": {"agree": 3, "disagree": 0}, "on_each_pair's_order": {"agree": 2, "disagree": 0, "too_close_to_tell": 1}}, "PBE0-D3(BJ) against ωB97M-V": {"on_each_member's_sign": {"agree": 3, "disagree": 0}, "on_each_pair's_order": {"agree": 2, "disagree": 0, "too_close_to_tell": 1}, "mean_difference": -0.0133, "mean_absolute_difference_as_percent_of_the_mean_size": 5.0, "mean_absolute_difference_in_changes_between_members_as_percent_of_their_mean_size": 10.3}, "r²SCAN-D4 against ωB97M-V": {"on_each_member's_sign": {"agree": 3, "disagree": 0}, "on_each_pair's_order": {"agree": 2, "disagree": 0, "too_close_to_tell": 1}, "mean_difference": -0.00333, "mean_absolute_difference_as_percent_of_the_mean_size": 9.1, "mean_absolute_difference_in_changes_between_members_as_percent_of_their_mean_size": 19.9}, "B2GP-PLYP-D3(BJ) against ωB97M-V": {"on_each_member's_sign": {"agree": 3, "disagree": 0}, "on_each_pair's_order": {"agree": 2, "disagree": 0, "too_close_to_tell": 1}, "mean_difference": 0.04, "mean_absolute_difference_as_percent_of_the_mean_size": 3.3, "mean_absolute_difference_in_changes_between_members_as_percent_of_their_mean_size": 5.8}, "CCSD(T) against ωB97M-V": {"on_each_member's_sign": {"agree": 3, "disagree": 0}, "on_each_pair's_order": {"agree": 2, "disagree": 0, "too_close_to_tell": 1}, "mean_difference": 0.0167, "mean_absolute_difference_as_percent_of_the_mean_size": 3.0, "mean_absolute_difference_in_changes_between_members_as_percent_of_their_mean_size": 5.1}}}, {"quantity": "the threshold at 0 K of dissociative ionisation, in eV", "methods_and_checks": ["A threshold is the least energy that an electron has to bring for the parts at rest, with no barrier or resonance calculated, and a negative one means that the step gives out energy. Single points in PySCF, in a triple-zeta basis with diffuse functions (quadruple zeta for CCSD(T)), on ωB97X-D3(BJ) structures, with a shared spin–orbit shift and, unless the value is vertical, zero-point energy. A member may never have been made. Each ion has the lowest form that any start reached. Other isomers weren't searched for, and may lie lower. The check that follows covers only the members that are marked as within it. On 16 measured thresholds of dissociative ionisation (of halomethanes, three hydrides and three carbonyls), ωB97M-V is off by a mean of 0.25 eV (2.1%), which passes the limit of 3% that was set beforehand, as do its trends."], "members": [{"member": "e⁻ + In(OiPr) → In⁺ + OiPr + 2 e⁻", "ωB97M-V": 9.2, "PBE0-D3(BJ)": 9.15, "r²SCAN-D4": 9.28, "B2GP-PLYP-D3(BJ)": 9.33, "CCSD(T)": 9.33}, {"member": "e⁻ + InMe(OiPr) → InMe⁺ + OiPr + 2 e⁻", "ωB97M-V": 9.3, "PBE0-D3(BJ)": 9.16, "r²SCAN-D4": 9.25, "B2GP-PLYP-D3(BJ)": 9.28, "CCSD(T)": 9.39}, {"member": "e⁻ + InMe2(OiPr) → InMe2⁺ + OiPr + 2 e⁻", "ωB97M-V": 9.27, "PBE0-D3(BJ)": 9.07, "r²SCAN-D4": 9.14, "B2GP-PLYP-D3(BJ)": 9.3, "CCSD(T)": 9.45}], "agreement": {"margin": 0.05, "all methods": {"on_each_member's_sign": {"agree": 3, "disagree": 0}, "on_each_pair's_order": {"agree": 0, "disagree": 2, "too_close_to_tell": 1}}, "PBE0-D3(BJ) against ωB97M-V": {"on_each_member's_sign": {"agree": 3, "disagree": 0}, "on_each_pair's_order": {"agree": 0, "disagree": 1, "too_close_to_tell": 2}, "mean_difference": -0.13, "mean_absolute_difference_as_percent_of_the_mean_size": 1.4, "mean_absolute_difference_in_changes_between_members_as_percent_of_their_mean_size": 150.0}, "r²SCAN-D4 against ωB97M-V": {"on_each_member's_sign": {"agree": 3, "disagree": 0}, "on_each_pair's_order": {"agree": 0, "disagree": 1, "too_close_to_tell": 2}, "mean_difference": -0.0333, "mean_absolute_difference_as_percent_of_the_mean_size": 0.9, "mean_absolute_difference_in_changes_between_members_as_percent_of_their_mean_size": 210.0}, "B2GP-PLYP-D3(BJ) against ωB97M-V": {"on_each_member's_sign": {"agree": 3, "disagree": 0}, "on_each_pair's_order": {"agree": 0, "disagree": 0, "too_close_to_tell": 3}, "mean_difference": 0.0467, "mean_absolute_difference_as_percent_of_the_mean_size": 0.6, "mean_absolute_difference_in_changes_between_members_as_percent_of_their_mean_size": 150.0}, "CCSD(T) against ωB97M-V": {"on_each_member's_sign": {"agree": 3, "disagree": 0}, "on_each_pair's_order": {"agree": 2, "disagree": 0, "too_close_to_tell": 1}, "mean_difference": 0.133, "mean_absolute_difference_as_percent_of_the_mean_size": 1.4, "mean_absolute_difference_in_changes_between_members_as_percent_of_their_mean_size": 90.0}}}, {"quantity": "the threshold at 0 K of dissociative attachment, with the electron on what remains, in eV", "methods_and_checks": ["A threshold is the least energy that an electron has to bring for the parts at rest, with no barrier or resonance calculated, and a negative one means that the step gives out energy. Single points in PySCF, in a triple-zeta basis with diffuse functions (quadruple zeta for CCSD(T)), on ωB97X-D3(BJ) structures, with a shared spin–orbit shift and, unless the value is vertical, zero-point energy. A member may never have been made. Each ion has the lowest form that any start reached. Other isomers weren't searched for, and may lie lower. Thresholds of attachment aren't checked against measurements."], "members": [{"member": "e⁻ + In(OiPr) → In⁻ + OiPr", "note": "One determinant may give only part of the spin–orbit lowering of the free In⁻, so thresholds that produce it may be too high.", "ωB97M-V": 3.2, "PBE0-D3(BJ)": 2.95, "r²SCAN-D4": 2.92, "B2GP-PLYP-D3(BJ)": 3.36, "CCSD(T)": 3.27}, {"member": "e⁻ + InMe(OiPr) → InMe⁻ + OiPr", "ωB97M-V": 1.79, "PBE0-D3(BJ)": 1.65, "r²SCAN-D4": 1.7, "B2GP-PLYP-D3(BJ)": 1.85, "CCSD(T)": 1.82}, {"member": "e⁻ + InMe2(OiPr) → InMe2⁻ + OiPr", "ωB97M-V": 2.22, "PBE0-D3(BJ)": 2.11, "r²SCAN-D4": 2.08, "B2GP-PLYP-D3(BJ)": 2.28, "CCSD(T)": 2.28}], "agreement": {"margin": 0.05, "all methods": {"on_each_member's_sign": {"agree": 3, "disagree": 0}, "on_each_pair's_order": {"agree": 3, "disagree": 0}}, "PBE0-D3(BJ) against ωB97M-V": {"on_each_member's_sign": {"agree": 3, "disagree": 0}, "on_each_pair's_order": {"agree": 3, "disagree": 0}, "mean_difference": -0.167, "mean_absolute_difference_as_percent_of_the_mean_size": 6.9, "mean_absolute_difference_in_changes_between_members_as_percent_of_their_mean_size": 9.9}, "r²SCAN-D4 against ωB97M-V": {"on_each_member's_sign": {"agree": 3, "disagree": 0}, "on_each_pair's_order": {"agree": 3, "disagree": 0}, "mean_difference": -0.17, "mean_absolute_difference_as_percent_of_the_mean_size": 7.1, "mean_absolute_difference_in_changes_between_members_as_percent_of_their_mean_size": 13.5}, "B2GP-PLYP-D3(BJ) against ωB97M-V": {"on_each_member's_sign": {"agree": 3, "disagree": 0}, "on_each_pair's_order": {"agree": 3, "disagree": 0}, "mean_difference": 0.0933, "mean_absolute_difference_as_percent_of_the_mean_size": 3.9, "mean_absolute_difference_in_changes_between_members_as_percent_of_their_mean_size": 7.1}, "CCSD(T) against ωB97M-V": {"on_each_member's_sign": {"agree": 3, "disagree": 0}, "on_each_pair's_order": {"agree": 3, "disagree": 0}, "mean_difference": 0.0533, "mean_absolute_difference_as_percent_of_the_mean_size": 2.2, "mean_absolute_difference_in_changes_between_members_as_percent_of_their_mean_size": 2.8}}}]}